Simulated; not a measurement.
{"film": "amorphous InGaZnO₄ (cooled at 3 K/ps)", "defect": "one added H", "method": "Plane-wave PAW DFT in VASP 6.6.1, with the potentials In_d, Ga_d_GW, Zn, O and H, at 450 eV, in a periodic amorphous cell of about 72 metal atoms, made self-consistent at the one k-point (¼, ¼, ¼). Each run begins with a rough one in PBEsol, which in a charged cell gives a BRMIX warning, as it starts from neutral atoms. Every run is a single point at a structure that r²SCAN relaxed in our DFT code, in a cell that a learned potential had quenched. A defect's structure is a minimum from a search about one site. It needn't be the lowest there, nor its charge the stable one. The cell has one defect for about 100 O, and a uniform background cancels any charge. Its O are matched to the perfect film's by the least movement, which also names any vacant site, and a distance from the defect is from the nearest of that site and its H. r²SCAN and LAK are meta-GGAs, and HSE06 is a screened hybrid. A shift is a core electron's binding energy, as XPS sees it, less its element's mean in the perfect cell. An initial-state shift has no hole, and is that of the depth of r²SCAN's 1s level, for the metals too. A shift with the hole comes from the cost in total energy of taking an electron from one atom's O 1s, In 3d, Ga 2p or Zn 2p shell and out of the cell, while the valence electrons relax, without spin, and the atoms and the other core electrons are held. That cost less the 1s level's depth is set against its mean over eight O, or two atoms of that metal, drawn at random from the perfect cell, and the difference is added to the initial-state shift. A defect's cell is aligned with the perfect one on the levels of the half of the atoms that lie furthest from the defect. The atoms described are any hydroxyl's O, the nearest metal to any H on metal and, where electrons are trapped, the nearby metal or pair of metals whose spheres gain most s electrons in r²SCAN. Beside an H, those must also match the metals that hold the electrons in our DFT code. If that leaves no O or no metal, the most changed one is added, which is that within 4 Å whose 1s level the defect moves most, up or down. In, Ga and Zn count as bonded to O within 2.65, 2.35 and 2.5 Å, and to H within 2.45, 2.2 and 2.25, and H to O within 1.3.", "film's_making": "The film is modelled by 8 cubic, periodic and stoichiometric cells of 168 atoms, with no surface and no hydrogen of their own. A learned potential cooled each from a melt, at 3 K/ps from 1,900 to 700 K, at no pressure. r²SCAN relaxed the cells to zero pressure, though a cube keeps a shear stress of about 1 GPa, and aged them: it put a vacancy (neutral, and +2) or a proton at each O, or a hydride beside each metal atom, relaxed, undid that and relaxed again, and kept any form that was over 0.04 eV lower with no O–O or metal–metal bond. A wider search can still find lower ones. A sputtered or ALD film isn't made so, and its structure may differ.", "known_errors": "An initial-state shift can have the wrong sign beside a defect: in our first 450 or so defects, r²SCAN's hole added 0.4 to 1.0 eV at a hydroxyl, and took 0.3 to 1.0 eV from a metal with trapped electrons, 0.2 ± 0.1 from a hydride's metal and 0.1 ± 0.2 from an O beside a vacancy. Beside a charged defect that was alone, with no free carriers, the shifts would be roughly 0.2 eV higher for each positive charge and lower for each negative one, which can be 100% of them, and that isn't added. The few drawn atoms leave the zero of the shifts with a hole unsure by about 0.04 eV, or 8% of a shift of 0.5 eV. In five defects' cells, a cutoff of 600 eV or four k-points moved r²SCAN's shifts by at most 0.01 eV, or 2% of their mean size. Between gases, such shifts were within about 5% of those of PySCF with all electrons, though each metal had only two or three gases. No larger cell was tried, and no second code has repeated a film.", "lab_check": "Against hydroxyls' measured O 1s shifts in eight crystalline hydroxides and oxyhydroxides, r²SCAN's were 14% (0.16 eV) off on average, mostly too small, which passes our bar of 25%. LAK's and HSE06's were 12% off. In amorphous InGaZnO₄, ZnGa₂O₄ and ZnAl₂O₄, seven separations of O 1s from a metal's line, less the same in that metal's own oxide, were 92% (0.23 eV) off in r²SCAN, which misses that bar, though the sources themselves scatter by 0.1 to 0.3 eV. The shifts of metal–metal bonds in GaSe and InSe had the right sign and were 33% too small, but are too few for a test. No shift at a vacancy or a hydride was checked.", "series": "XPS shifts: added H atoms in amorphous InGaZnO₄ (cooled at 3 K/ps)", "cell": {"name": "cell 3, site 115", "atoms_with_no_defect": "In24 Ga24 Zn24 O96", "side_Å": 12.85, "film's_density_g/cm³": 5.88}, "charge": "+1", "hydrogen_is": "a hydroxyl", "atoms_within_4_Å_of_the_defect_or_described_below,_by_their_numbers_in_this_cell,_xyz_in_Å": "H 168: 0.00 0.00 0.00; O 148: 0.36 -0.83 -0.38; O 162: -1.29 0.42 1.37; Zn 56: -1.45 -1.50 0.91; O 122: -0.94 2.13 -1.16; In 18: 1.75 -1.60 1.20; In 14: 1.75 -0.44 -2.07; In 2: -0.88 2.48 1.09; O 140: 2.09 1.54 -1.28; Zn 53: -1.38 0.65 -2.64; O 134: 1.58 -0.17 2.75; O 114: -0.01 -2.53 1.94; O 166: 3.13 -0.86 -0.36; O 115: 1.09 2.46 1.86; Ga 29: 0.78 2.76 -1.68; Ga 44: -0.96 -2.52 -2.00; O 106: 0.46 0.90 -3.23; O 137: -1.64 -3.00 -0.36; O 153: -2.09 -1.11 -2.52; O 83: 0.65 -2.10 -2.81; Ga 30: 0.74 1.39 3.48; In 21: 3.63 1.35 0.01; In 19: -2.26 0.29 3.26", "atoms": [{"line": "O 1s of atom 148", "is": "a hydroxyl's O", "neighbours_(and_how_many_O_each_metal_has)": "In at 2.22 Å (6 O), In at 2.25 Å (6 O), Zn at 2.32 Å (5 O); H at 0.976 Å", "from_the_defect_Å": 0.98, "in_the_perfect_film": "Ga at 2.02 Å (5 O), In at 2.12 Å (5 O), In at 2.18 Å (6 O), Zn at 2.20 Å (5 O)", "moved_from_there_Å": 0.46, "initial-state_shift_in_r²SCAN_eV": 0.53, "of_which_the_change_from_the_perfect_film_eV": 1.04, "shift_with_the_hole_eV": {"r²SCAN": 1.02, "LAK": 1.16, "HSE06": 1.03}}, {"line": "Ga 2p of atom 44", "is": "the most changed metal within 4 Å", "neighbours": "O at 1.84, 1.85, 1.88 and 1.89 Å; nearest metal Zn at 2.98 Å", "from_the_defect_Å": 3.36, "in_the_perfect_film": "O at 1.90, 1.90, 1.91, 2.00 and 2.02 Å; nearest metal Zn at 2.92 Å", "moved_from_there_Å": 0.25, "initial-state_shift_in_r²SCAN_eV": -0.03, "of_which_the_change_from_the_perfect_film_eV": 0.36, "shift_with_the_hole_eV": {"r²SCAN": -0.04, "LAK": -0.02, "HSE06": -0.03}}], "other_atoms_within_4_Å": {"columns": "the atom (and its neighbours), its distance from the defect in Å, its initial-state shift in r²SCAN, and the change in that from the perfect film, in eV", "rows": ["O 162 (In2Zn) 1.92 -0.51 0.05", "Zn 56 (5 O) 2.27 -0.01 0.21", "O 122 (In2GaZn) 2.60 0.68 -0.01", "In 18 (6 O, was 5 O) 2.66 0.04 0.00", "In 14 (6 O) 2.74 -0.02 0.19", "In 2 (6 O, was 5 O) 2.85 0.63 0.08", "O 140 (In2Ga) 2.90 0.18 0.06", "Zn 53 (4 O) 3.05 0.29 0.10", "O 134 (InGa2Zn) 3.18 0.14 -0.01", "O 114 (InZn3) 3.18 0.00 0.11", "O 166 (In3Ga) 3.26 0.40 -0.03", "O 115 (InGa2) 3.27 0.10 -0.01", "Ga 29 (4 O) 3.32 0.42 0.01", "O 106 (InGaZn) 3.39 0.28 0.01", "O 137 (Ga2Zn) 3.44 0.33 0.47", "O 153 (InGaZn) 3.46 -0.07 0.22", "O 83 (InGaZn) 3.57 0.01 0.53", "Ga 30 (5 O) 3.82 0.39 -0.01", "In 21 (5 O) 3.87 0.27 -0.01", "In 19 (6 O) 3.98 -0.06 0.07"]}, "initial-state_shifts_in_r²SCAN_of_the_cell's_95_O_other_than_a_hydroxyl's": {"mean_change_from_the_perfect_film_of_the_11_within_4_Å_eV": 0.13, "greatest_eV": {"here": 1.07, "at_the_same_sites_in_the_perfect_film": 1.07}, "number_over_+0.8_eV": {"here": 2, "at_the_same_sites_in_the_perfect_film": 1}}, "rough_addition_to_the_shifts_beside_the_defect_if_it_were_alone,_with_no_background_or_free_carriers,_as_a_point_charge_in_the_film's_calculated_static_permittivity_eV": 0.2, "mean_seconds_for_one_hole_on_16_vCPUs,_with_the_last_two_starting_from_r²SCAN's_orbitals": {"the start in PBEsol": 260, "r²SCAN": 388, "LAK": 437, "HSE06": 2396}, "run_times": ["r²SCAN ground state, with core levels and field gradients, in VASP, 2 runs (168 to 169 atoms): 847 to 1,156 s each on 16 vCPUs (AMD EPYC, Intel Xeon).", "single points with a core hole in r²SCAN, then LAK, then HSE06, in VASP, 2 runs (169 atoms): 3,452 to 3,514 s each on 16 vCPUs (AMD EPYC, Intel Xeon).", "LAK ground state, with core levels and field gradients, in VASP (169 atoms): 549 s on 16 vCPUs (Intel Xeon).", "HSE06 ground state, with core levels and field gradients, in VASP (169 atoms): 4,009 s on 16 vCPUs (AMD EPYC)."]}